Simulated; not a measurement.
{"material": "amorphous SiO₂/largely crystalline HfO₂ with an oxide layer of 75% Al and 25% Ac", "family": "dipole layers between amorphous silica and largely crystalline hafnia", "design": {"dopant": "Ac", "codopant": "Al", "share": 75}, "added_cations_1e14_per_cm2": {"Ac": 1.81, "Al": 5.44}, "method": "Learned potentials made this structure. NEP89 quenched the two films, and PET-MAD relaxed them, and then, with every mass set to 25 u, melted the middle of the stack at 5000 K, held it at 3200 K for 4.5 ps, cooled it to 1400 K in 9 ps and then to 100 K, and relaxed it. r²SCAN at 500 eV (PAW, Γ point, dipole correction) then relaxed it for up to 12 steps, towards 0.12 eV/Å. Atoms tagged 0 stayed where the potentials put them, and those tagged 2 moved as one body. The undoped stacks' and crystalline oxides' values were calculated beforehand in the DFT code, with the same PAW files. A threshold shift is the vacuum step of a blank, which is the same stack with a layer of HfO₂, less this stack's.", "check_against_measurements": "This method missed its check: for six elements, differences between mean shifts were 0.32 V off, where 0.25 was allowed and predicting no change gives 0.44. That supports a large change's direction, and not its size. The other quantities are unchecked. No measured shift was compared for Ac. Measured with Al alone, in other stacks: +40 mV for each 10¹⁴/cm² (Suarez-Segovia et al., IEEE Electron Device Letters), and +0.12 V for 0.56 nm of its oxide (Zheng et al., IEEE Transactions on Electron Devices, 2022).", "limits": "There is no silicon channel, gate metal or fixed charge, and the layer was put at the interface by hand. The potentials have no explicit long-range electrostatics. PET-MAD's energies favour large dipoles more than r²SCAN's do, so it probably exaggerates differences between layers. The slab's free faces can set its gap. The melt's height is fixed by an assumed volume for each oxide, which the added thickness mostly repeats.", "note": "This is one small glass. Its step scatters from glass to glass by 0.6 to 1.2 V, depending on the layer, so only the mean of many is a prediction. A state's shares are as the DFT code divides it among the atoms, and another division would give other shares.", "zero_of_the_shifts": "The blank only adds HfO₂ to HfO₂, which should shift nothing, yet its vacuum step lies 0.26 ± 0.05 V from that of the stack with no layer, for an unknown cause. So the zero of these shifts is unsure by about that much, and those from the blank were mostly more negative than the measured ones. This layer's mean shift is negative from the blank and positive from the stack with no layer, so the calculation doesn't show which way it moves a threshold.", "threshold_shift_of_all_cells_V": {"mean": -0.082, "standard_error": 0.082, "cells": 128, "mean_from_the_stack_with_no_layer": 0.183}, "r2SCAN": {"vacuum_step_hafnia_less_silica_eV": -1.063, "slab_gap_eV": 4.192, "highest_filled_state_shares": {"O": 0.95, "Si": 0.0, "Hf": 0.05, "Al": 0.0, "Ac": 0.0}, "lowest_empty_state_shares": {"O": 0.42, "Si": 0.01, "Hf": 0.56, "Al": 0.01, "Ac": 0.01}, "threshold_shift_V": -0.94, "largest_force_left_eV_per_angstrom": 0.072, "dopants": {"Ac": {"effective_coordination_number": 5.59, "oxygen_bond_angstrom": 2.593, "share_of_its_oxygens_on_Si": 0.36, "share_of_its_oxygens_on_Hf": 0.71}, "Al": {"effective_coordination_number": 4.04, "oxygen_bond_angstrom": 1.773, "share_of_its_oxygens_on_Si": 0.5, "share_of_its_oxygens_on_Hf": 0.44}}, "Si_O_Si_bridges": 42, "oxygens_on_one_Si": 12, "O_O_bonds": 0}, "structure_from_the_learned_potentials": {"cell_angstrom": [10.5, 10.5, 30.0], "elements": "O O Si O Si Si Si O O O O Si O O O O O O O Si O Si O Si O Si Si O O Si O Si O O O O O Si O O Si O Si Si O O Si O O O O Si Si O O O Si O Si O O O O O O O O Si O Si Si O Hf O O Hf O Hf O O Hf O Hf O O O O O Hf Hf O O Hf O O O O Hf O O Hf O O O O O O O Hf Hf O O O O Hf O Hf O Hf Hf O O Hf Hf Hf O O Hf O O Hf O Hf O O O O Hf O Hf O O O O O Al O O Al O O Al O Ac Al O O Al O Ac O Al O O", "tags": "01110001101101101001010101101101101111000100010111111011000110001001110122111111122221211221121121211211112212212122222112221121222221112211212111111111111111111111", "positions_angstrom": [[1.367, 3.552, 9.458], [1.432, 4.89, 11.792], [6.936, 4.798, 9.941], [4.393, 3.982, 12.216], [2.68, 0.043, 7.662], [1.785, 3.06, 7.961], [7.221, 2.867, 6.346], [4.597, 9.19, 13.633], [8.792, 8.518, 11.041], [1.906, 1.447, 7.894], [6.29, 8.767, 11.701], [4.864, 8.284, 12.301], [5.672, 4.278, 9.049], [9.568, 1.611, 18.896], [4.667, 6.752, 12.772], [3.459, 10.0, 9.008], [0.175, 9.725, 15.124], [0.466, 3.497, 7.036], [2.461, 7.602, 8.988], [9.827, 9.753, 13.756], [6.526, 1.433, 5.945], [1.657, 9.665, 15.788], [8.234, 2.994, 7.698], [7.528, 9.512, 10.983], [9.153, 5.465, 6.968], [5.347, 5.282, 12.488], [7.874, 1.334, 13.048], [6.089, 9.77, 7.179], [7.888, 0.425, 11.726], [4.053, 0.115, 14.2], [8.081, 5.749, 9.287], [10.392, 8.68, 11.154], [10.268, 2.894, 11.367], [5.876, 3.805, 6.559], [8.647, 8.723, 14.033], [0.48, 7.262, 11.617], [6.244, 5.585, 11.177], [1.257, 3.454, 11.053], [10.291, 7.312, 8.282], [7.688, 7.738, 7.757], [4.943, 3.433, 7.87], [9.147, 0.78, 14.042], [8.811, 6.591, 8.089], [9.366, 3.856, 6.816], [3.839, 0.305, 6.515], [3.754, 8.521, 11.149], [5.399, 0.698, 6.911], [2.359, 2.463, 11.681], [9.407, 5.194, 12.315], [6.16, 4.965, 13.816], [2.521, 10.379, 14.623], [0.388, 5.906, 12.526], [8.946, 3.728, 11.783], [5.242, 8.067, 8.969], [7.848, 3.637, 10.603], [0.734, 6.213, 14.06], [3.756, 8.474, 9.54], [8.5, 3.417, 5.427], [6.584, 8.789, 8.346], [4.14, 1.361, 13.172], [0.661, 3.482, 18.535], [1.533, 9.385, 7.366], [3.312, 3.668, 7.659], [7.314, 9.8, 9.395], [6.602, 1.103, 13.934], [0.505, 9.265, 9.759], [5.182, 1.82, 8.102], [9.89, 2.806, 17.788], [8.233, 2.883, 12.971], [3.425, 2.821, 12.855], [1.046, 8.33, 8.545], [0.137, 9.745, 12.384], [8.465, 9.625, 23.039], [4.967, 0.56, 24.566], [9.699, 7.153, 16.272], [1.681, 10.481, 19.16], [1.829, 9.46, 20.904], [4.892, 5.352, 19.266], [1.428, 1.567, 20.495], [1.409, 6.951, 20.403], [10.38, 2.878, 20.507], [10.212, 5.493, 22.757], [1.46, 4.374, 23.043], [3.215, 0.237, 22.754], [3.213, 5.484, 22.748], [10.067, 6.116, 18.881], [10.215, 0.242, 22.746], [8.482, 3.57, 20.817], [1.505, 5.49, 18.944], [6.715, 6.96, 24.139], [1.463, 0.559, 24.567], [3.22, 4.095, 18.904], [5.013, 0.146, 19.447], [1.46, 3.001, 24.517], [1.486, 5.454, 16.864], [10.38, 9.531, 19.158], [4.96, 3.002, 24.521], [8.317, 6.277, 17.623], [3.212, 2.958, 22.561], [3.428, 9.286, 18.845], [6.625, 2.773, 20.461], [8.462, 5.813, 24.573], [6.297, 9.271, 18.653], [1.413, 4.191, 20.85], [7.12, 7.628, 16.345], [3.396, 1.373, 18.842], [10.213, 8.216, 22.56], [6.714, 8.214, 22.556], [6.811, 7.832, 20.381], [10.214, 6.963, 24.145], [4.964, 5.811, 24.562], [6.124, 3.662, 18.687], [10.215, 2.966, 22.559], [8.436, 8.03, 18.77], [3.215, 6.958, 24.136], [3.214, 8.21, 22.552], [10.216, 1.709, 24.141], [6.716, 0.241, 22.749], [6.715, 1.707, 24.144], [3.208, 2.707, 20.426], [4.987, 6.807, 20.701], [8.465, 0.559, 24.567], [1.464, 9.624, 23.038], [3.214, 1.707, 24.145], [9.934, 7.728, 20.308], [4.957, 4.122, 20.901], [8.464, 8.254, 24.512], [3.232, 7.968, 20.458], [4.963, 8.252, 24.51], [8.466, 3.001, 24.515], [4.964, 4.369, 23.042], [6.715, 5.489, 22.751], [8.464, 4.376, 23.045], [1.659, 0.051, 17.11], [2.023, 8.09, 15.981], [8.347, 6.743, 20.976], [1.466, 8.253, 24.511], [4.965, 9.623, 23.038], [4.914, 1.621, 20.853], [8.378, 10.113, 18.842], [1.466, 5.812, 24.568], [8.3, 9.442, 20.827], [6.709, 2.962, 22.564], [10.239, 2.166, 16.358], [4.8, 0.367, 15.658], [7.078, 3.444, 17.202], [7.527, 1.876, 16.394], [4.45, 5.649, 16.33], [0.869, 6.683, 15.742], [7.205, 5.0, 16.38], [2.808, 3.319, 14.244], [9.015, 1.012, 15.869], [4.969, 9.358, 20.945], [2.796, 3.352, 16.491], [6.029, 1.604, 15.463], [8.714, 3.896, 17.843], [3.335, 6.633, 18.756], [8.537, 8.432, 15.769], [6.943, 1.109, 19.357], [4.772, 7.943, 16.815], [6.494, 6.414, 18.692], [5.739, 4.88, 15.454], [8.625, 10.01, 16.703], [5.411, 3.156, 16.001]]}, "structure_after_r2SCAN": {"cell_angstrom": [10.5, 10.5, 30.0], "elements": "O O Si O Si Si Si O O O O Si O O O O O O O Si O Si O Si O Si Si O O Si O Si O O O O O Si O O Si O Si Si O O Si O O O O Si Si O O O Si O Si O O O O O O O O Si O Si Si O Hf O O Hf O Hf O O Hf O Hf O O O O O Hf Hf O O Hf O O O O Hf O O Hf O O O O O O O Hf Hf O O O O Hf O Hf O Hf Hf O O Hf Hf Hf O O Hf O O Hf O Hf O O O O Hf O Hf O O O O O Al O O Al O O Al O Ac Al O O Al O Ac O Al O O", "tags": "01110001101101101001010101101101101111000100010111111011000110001001110122111111122221211221121121211211112212212122222112221121222221112211212111111111111111111111", "positions_angstrom": [[1.367, 3.552, 9.458], [1.48, 4.842, 11.78], [6.967, 4.757, 9.956], [4.467, 3.918, 12.312], [2.68, 0.043, 7.662], [1.785, 3.06, 7.961], [7.221, 2.867, 6.346], [4.681, 9.126, 13.619], [8.817, 8.48, 11.026], [1.906, 1.447, 7.894], [6.326, 8.707, 11.671], [4.888, 8.249, 12.262], [5.672, 4.278, 9.049], [9.84, 1.321, 18.89], [4.636, 6.712, 12.656], [3.459, 10.0, 9.008], [0.257, 9.827, 15.146], [0.466, 3.497, 7.036], [2.461, 7.602, 8.988], [9.915, 9.662, 13.764], [6.526, 1.433, 5.945], [1.762, 9.597, 15.758], [8.234, 2.994, 7.698], [7.556, 9.474, 10.967], [9.153, 5.465, 6.968], [5.372, 5.25, 12.553], [7.926, 1.253, 13.025], [6.089, 9.77, 7.179], [7.948, 0.38, 11.682], [4.126, 0.056, 14.151], [8.081, 5.749, 9.287], [10.417, 8.627, 11.144], [10.322, 2.822, 11.383], [5.876, 3.805, 6.559], [8.824, 8.555, 14.073], [0.49, 7.188, 11.54], [6.32, 5.47, 11.255], [1.302, 3.405, 11.058], [10.291, 7.312, 8.282], [7.688, 7.738, 7.757], [4.943, 3.433, 7.87], [9.17, 0.656, 14.004], [8.811, 6.591, 8.089], [9.366, 3.856, 6.816], [3.839, 0.305, 6.515], [3.766, 8.564, 11.142], [5.399, 0.698, 6.911], [2.43, 2.438, 11.667], [9.452, 5.124, 12.295], [6.103, 5.106, 13.954], [2.59, 10.306, 14.559], [0.426, 5.858, 12.492], [8.991, 3.658, 11.769], [5.242, 8.067, 8.969], [7.92, 3.589, 10.555], [0.806, 6.191, 14.003], [3.756, 8.474, 9.54], [8.5, 3.417, 5.427], [6.584, 8.789, 8.346], [4.196, 1.276, 13.101], [0.905, 3.221, 18.471], [1.533, 9.385, 7.366], [3.312, 3.668, 7.659], [7.314, 9.8, 9.395], [6.636, 0.97, 13.869], [0.505, 9.265, 9.759], [5.182, 1.82, 8.102], [10.104, 2.533, 17.792], [8.252, 2.813, 12.945], [3.47, 2.749, 12.888], [1.046, 8.33, 8.545], [0.218, 9.651, 12.392], [8.705, 9.355, 23.011], [5.207, 0.29, 24.538], [9.882, 6.972, 16.276], [1.884, 10.251, 19.175], [2.021, 9.197, 20.882], [5.118, 5.121, 19.049], [1.667, 1.328, 20.484], [1.644, 6.678, 20.385], [10.628, 2.644, 20.489], [10.452, 5.222, 22.729], [1.7, 4.103, 23.015], [3.455, -0.033, 22.726], [3.453, 5.214, 22.72], [10.302, 5.863, 18.856], [10.455, -0.028, 22.718], [8.716, 3.315, 20.808], [1.751, 5.269, 18.845], [6.954, 6.69, 24.111], [1.702, 0.289, 24.539], [3.415, 3.854, 18.828], [5.251, -0.089, 19.477], [1.7, 2.731, 24.489], [1.693, 5.273, 16.787], [10.631, 9.256, 19.076], [5.199, 2.732, 24.493], [8.584, 5.99, 17.643], [3.452, 2.688, 22.533], [3.638, 9.084, 18.836], [6.846, 2.557, 20.419], [8.702, 5.542, 24.545], [6.491, 9.005, 18.637], [1.659, 3.932, 20.819], [7.266, 7.347, 16.354], [3.637, 1.157, 18.83], [10.453, 7.945, 22.532], [6.953, 7.944, 22.528], [7.074, 7.513, 20.369], [10.454, 6.692, 24.117], [5.204, 5.541, 24.534], [6.313, 3.344, 18.609], [10.455, 2.696, 22.531], [8.663, 7.776, 18.773], [3.455, 6.687, 24.108], [3.454, 7.94, 22.524], [10.455, 1.439, 24.113], [6.955, -0.029, 22.721], [6.955, 1.437, 24.116], [3.463, 2.507, 20.396], [5.207, 6.565, 20.561], [8.705, 0.289, 24.539], [1.704, 9.354, 23.01], [3.454, 1.437, 24.117], [10.197, 7.478, 20.3], [5.179, 3.897, 20.816], [8.703, 7.984, 24.484], [3.457, 7.705, 20.421], [5.203, 7.982, 24.482], [8.706, 2.731, 24.486], [5.203, 4.099, 23.014], [6.955, 5.218, 22.723], [8.704, 4.106, 23.016], [1.894, -0.013, 17.081], [2.078, 8.018, 15.912], [8.636, 6.49, 21.001], [1.706, 7.982, 24.483], [5.205, 9.353, 23.01], [5.156, 1.392, 20.852], [8.604, 9.845, 18.845], [1.706, 5.541, 24.54], [8.568, 9.18, 20.814], [6.949, 2.692, 22.535], [10.405, 1.93, 16.339], [4.836, 0.345, 15.622], [7.332, 3.187, 17.178], [7.691, 1.625, 16.337], [4.949, 5.478, 16.818], [1.031, 6.521, 15.712], [7.568, 4.7, 16.309], [2.853, 3.156, 14.3], [9.209, 0.742, 15.864], [5.187, 9.103, 20.936], [2.899, 2.76, 16.572], [6.167, 1.476, 15.426], [8.923, 3.602, 17.922], [3.509, 6.448, 18.714], [8.662, 8.179, 15.791], [7.196, 0.845, 19.387], [4.958, 7.854, 16.851], [6.913, 6.014, 18.813], [5.978, 4.76, 15.606], [8.742, 9.76, 16.709], [5.592, 3.022, 15.963]]}, "run_times": ["melt and quench of 2 cells with the learned potential PET-MAD, 64 runs (164 atoms): 2,962 to 7,570 s each on 4 vCPUs (AMD EPYC).", "r²SCAN relaxation, 128 runs (164 atoms): 256 to 1,338 s each on 16 vCPUs (AMD EPYC, Intel Xeon).", "HSE06 single point, 4 runs (164 atoms): 573 to 1,251 s each on 16 vCPUs (AMD EPYC, Intel Xeon)."]}